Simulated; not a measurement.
{"formula": "Ca2(O2)Cl3", "space_group": "C2/m", "property": "effective masses", "method": {"name": "r²SCAN without spin–orbit coupling or phonons, as the bare bands' conductivity masses, averaged over each edge's carriers at 300 K", "program": "The DFT code and BoltzTraP2 26.3.1"}, "notes": ["A carrier's mass is the harmonic mean over directions.", "The distance to the next band is the least at one k-point, among the states within 0.1 eV of the edge.", "The moments are held in their order, which a real crystal may have lost at 300 K. Another order, even of nearly the same energy, can halve or double a heavy mass.", "Values are capped at 50 mₑ. A heavier mass is only rough, and the interpolation's noise can make it far too light.", "The remaining notes are on the crystal's structure and ground state.", "Where the moments lie on non-metals, the gap in r²SCAN can be far narrower than a hybrid functional's.", "r²SCAN can choose the wrong magnetic order, or give one to a crystal that really has none."], "caution": "Some of these results are doubtful; see the notes after them.", "structure": {"cell": {"a": 12.357, "b": 4.091, "c": 6.174, "beta": 98.79}, "sites": [["Ca", "4i", 0.3793, 0, 0.6913], ["O", "4g", 0, 0.3364, 0], ["Cl", "2c", 0, 0, 0.5], ["Cl", "4i", 0.2613, 0, 0.2611]], "relaxed_in": "r²SCAN", "starting_structure": "a calculated one from the Alexandria database"}, "values": {"electron_mass_mₑ": 33, "electron_masses_by_direction_mₑ": {"along c": 14, "along b": "over 50", "normal to the bc plane": "over 50"}, "electron_density_of_states_mass_mₑ": 14, "effective_density_of_conduction_states_at_300_K_per_cm3": 1.3e+21, "distance_to_the_next_conduction_band_of_its_spin_eV": 2.68, "hole_mass_mₑ": 17, "hole_masses_by_direction_mₑ": {"along c": 6.8, "along b": 38, "normal to the bc plane": "over 50"}, "hole_density_of_states_mass_mₑ": 15, "effective_density_of_valence_states_at_300_K_per_cm3": 1.4e+21, "distance_to_the_next_valence_band_of_its_spin_eV": 0.38}, "ground_state": {"method": "r²SCAN", "program": "dft", "energy_above_hull_meV_per_atom": 71, "magnetic_order": "antiferromagnetic"}, "notes_on_the_results": {"notes": ["Electrons: 13.7 mₑ along c, 81 along b and 140 normal to the bc plane, with a harmonic mean of 32.5. Their density-of-states mass, with all bands and valleys, is 14.1 mₑ. At the edge's own wavevector, the next band of its spin lies 3.84 eV higher. Among the states within 0.1 eV of the edge, that vertical distance falls to about 2.68 eV.", "Holes: 6.78 mₑ along c, 38.5 along b and 220 normal to the bc plane, with a harmonic mean of 16.8. Their density-of-states mass, with all bands and valleys, is 14.9 mₑ. At the edge's own wavevector, the next band of its spin lies 0.42 eV lower. Among the states within 0.1 eV of the edge, that vertical distance falls to about 0.38 eV.", "The gap of these bands, 1.87 eV, is well under HSE06's, 3.60, so their edges may be other states than the real ones, or have other shapes.", "The magnetic cell is twice as large as the crystal's primitive cell. That folds the bands, so the next band can be the same one, brought from another wavevector."], "on_the_method": {"known_error": "We have no test on magnets or on bands as narrow as its electrons' and holes', whose masses depend strongly on the functional, and whose real carriers often hop as small polarons."}}, "run_times": {"this_property": ["r²SCAN single point with band energies, 4 runs (14 atoms, 144 k-points, spin-polarised): from 14 s (bands at 98 k-points) to 51 s (bands at 320 k-points) on 16 vCPUs, summing to 2.2 min.", "BoltzTraP2, band interpolation and Boltzmann transport (14 atoms, 6 bands, 157 irreducible k-points): 3 s on 4 vCPUs (AMD EPYC).", "Together these used 35 vCPU-minutes."]}}